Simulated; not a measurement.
{"formula": "Cs2AgLaI6", "space_group": "P-3m1", "property": "relaxed structure and formation energy", "method": {"name": "r²SCAN+rVV10", "program": "our DFT code"}, "notes": ["A learned potential took the relaxation's first steps, and DFT finished it. No distortion of lower symmetry was looked for, except any that an order of spins or orbitals brings, so the crystal may be unstable against one.", "The values with spin–orbit coupling rest on a further run, with no atom moved. All the others leave it out. In our tests on six compounds, our DFT code and VASP differed by 0.01 eV per atom on average in the coupling's effect on the formation energy.", "The hull is built from a list of measured and predicted phases of these elements, in the same method. Most of those were relaxed by a learned potential and then loosely by DFT, which in a few left the potential's cell as it was.", "In our tests the cohesive energies of 22 transition metals missed by 0.4 eV per atom on average, and a compound carries its elements' errors in proportion.", "The formation energy is relative to bcc Cs, fcc Ag, double hcp La and solid I₂.", "Our list of phases has no other structure of this formula, so none was compared.", "r²SCAN+rVV10 puts Cu's and Ag's filled d levels too high, so such a compound's gap is typically 1 to 2 eV too narrow, and can close."], "values": {"formation_energy_eV_per_atom": -1.488, "energy_above_hull_meV_per_atom": 6, "cohesive_energy_eV_per_atom": 3.26, "band_gap_eV": 2.8, "gap_is_direct": false, "least_direct_gap_eV": 2.86, "density_g_per_cm3": 4.84, "volume_Å3_per_atom": 43.72, "magnetic_order": "none", "formation_energy_with_spin_orbit_eV_per_atom": -1.474, "band_gap_with_spin_orbit_eV": 2.72, "least_direct_gap_with_spin_orbit_eV": 2.75, "dimensions_of_bonding": 3, "is_polar": false, "nearest_neighbours_Å": {"Ag–I": 3.06, "La–I": 3.14, "Cs–I": 4.19}, "neighbours": {"Cs": "12 I (3 at 4.19, 6 at 4.22 and 3 at 4.30 Å) [CsI₁₂ anticuboctahedron]", "Ag": "6 I at 3.06 Å and 2 La at 3.55 Å [AgI₆ octahedron]", "La": "6 I at 3.14 Å and 2 Ag at 3.55 Å [LaI₆ octahedron]", "I": "1 Ag at 3.06 Å, 1 La at 3.14 Å and 4 Cs (1 at 4.19, 2 at 4.22 and 1 at 4.30 Å)"}, "lowest_mixture_of_other_formulas": [{"formula": "Cs3LaI6", "space_group": "P4_2/m", "share_of_atoms": 0.667, "formation_energy_eV_per_atom": -1.806, "structure_is_from": "the Materials Project"}, {"formula": "AgI", "space_group": "P6_3mc", "share_of_atoms": 0.2, "formation_energy_eV_per_atom": -0.269, "structure_is_from": "the Materials Project"}, {"formula": "LaI3", "space_group": "Cmcm", "share_of_atoms": 0.133, "formation_energy_eV_per_atom": -1.773, "structure_is_from": "the Materials Project"}], "energy_above_that_mixture_meV_per_atom": 6}, "structure": {"cell": {"a": 8.431, "c": 7.103}, "sites": [["Cs", "2d", "1/3", "2/3", 0.2501], ["Ag", "1a", 0, 0, 0], ["La", "1b", 0, 0, 0.5], ["I", "6i", 0.1739, 0.8261, 0.76]], "relaxed_in": "r²SCAN+rVV10", "before_relaxation": {"source": "a calculated one from the Alexandria database", "space_group": "P-3m1", "cell": {"a": 8.646, "c": 7.308}, "sites": [["Cs", "2d", "1/3", "2/3", 0.2478], ["Ag", "1a", 0, 0, 0], ["La", "1b", 0, 0, 0.5], ["I", "6i", 0.17, 0.83, 0.7565]]}}, "notes_on_the_results": {"notes": ["Through its 6 I, Ag shares faces with 2 La. Through its 6 I, La shares faces with 2 Ag. That count leaves out Cs.", "No moments survive from a start with parallel spins.", "The band gap is indirect, from a point near k = (0.33, 0, 0.33) to a point near k = (0, 0, 0.17). The least direct gap lies at a point near k = (0.02, 0, 0.26). Here k is in the reciprocal axes of the conventional cell."], "on_the_method": {"known_error": "On compounds with a large volume per atom in our tests, it missed measured formation enthalpies by 0.06 eV per atom and volumes by 1.7% on average. Its competing phases and elements may have used any of our builds. Put on one zero, their energies agreed within 0.13 meV per atom in nine of ten, but about one magnetic run in fifty ended in another state."}}, "run_times": {"relaxation_and_ground_state": ["The learned potential PET-MAD, first guess at the structure, which DFT may not use (10 atoms): 12 s on 4 vCPUs (AMD EPYC).", "Our DFT code, r²SCAN+rVV10 single point, 2 runs (10 atoms): 12 s (18 k-points) and 37 s (36 k-points, spin-polarised) on 4 vCPUs (Intel Xeon).", "Our DFT code, r²SCAN+rVV10 relaxation (10 atoms, 36 k-points, 6 steps): 35 s on 4 vCPUs (Intel Xeon).", "Our DFT code, r²SCAN+rVV10 relaxation (10 atoms, 150 k-points, 2 steps): 16 s on 16 vCPUs (Intel Xeon).", "Our DFT code, r²SCAN+rVV10 single point with band energies, 2 runs (10 atoms, 36 k-points): 6 s (bands at 33 k-points) and 22 s (bands at 52 k-points) on 16 vCPUs.", "Our DFT code, r²SCAN+rVV10 single point with band energies (10 atoms, 36 k-points, bands at 9 k-points): 19 s on 4 vCPUs (Intel Xeon).", "Our DFT code, r²SCAN+rVV10+SOC single point with band energies (10 atoms, 18 k-points, bands at 12 k-points): 14 s on 16 vCPUs (Intel Xeon).", "Together these used 23 vCPU-minutes."]}}